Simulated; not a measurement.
{"formula": "ZnVMoO4", "space_group": "C2/c", "property": "a calculation that gave no result", "of": {"calculation": "magnetocrystalline anisotropy", "settings": {"functional": "r2SCAN", "self-consistent": false}}, "method": {"name": "magnetocrystalline anisotropy, for the crystal as relaxed in r²SCAN+U (U = 1 eV on V and 2.7 eV on Mo)", "program": "dft"}, "notes": ["The remaining notes are on the crystal's structure and ground state.", "The gap in r²SCAN+U may be too narrow, but a U on Mo or W can also open a gap in a crystal that is really a metal.", "r²SCAN+U can choose the wrong magnetic order, or give one to a crystal that really has none.", "With a U, an order of the d orbitals can distort a crystal far more than it really does."], "caution": "The crystal's structure or ground state is in some doubt; see the notes after the results.", "structure": {"cell": {"a": 8.543, "b": 8.617, "c": 6.031, "beta": 134.48}, "sites": [["Zn", "4e", 0, 0.3756, 0.25], ["V", "4c", 0.25, 0.25, 0], ["Mo", "4a", 0, 0, 0], ["O", "8f", 0.0071, 0.2463, 0.9855], ["O", "8f", 0.2447, 0.0164, 0.9933]], "relaxed_in": "r²SCAN+U (U = 1 eV on V and 2.7 eV on Mo)", "starting_structure": "a calculated one from the Alexandria database"}, "ground_state": {"method": "r²SCAN+U", "program": "dft", "energy_above_hull_meV_per_atom": 7, "magnetic_order": "antiferromagnetic"}, "notes_on_the_results": {"notes": ["The anisotropy is not settled, since the spins' response to spin–orbit coupling comes out unstable. An unstable response may be the method's fault, or the calculated collinear order may be no minimum.", "The remaining notes are on the crystal's structure and ground state.", "The crystal's structure is within 0.1 Å of space group Imma.", "The crystal's relaxation began in space group Imma with 14 atoms in the primitive cell, and didn't keep that symmetry.", "A U works against bonds between atoms of Mo or W, and favours moments in their place: in our tests with r²SCAN, it removed the pairs of MoO₂'s measured structure, and took the real La₂Mo₂O₇ from 9 to 67 meV per atom above the hull. Here such atoms have moments and lie near enough to bond, so those moments, the structure and any gap may be false, and the crystal may seem more stable than it is."]}, "run_times": {"this_calculation": ["r²SCAN single point with force-theorem magnetic anisotropy, stopped by an error, 3 runs (14 atoms, 4×4×4 k-mesh, spin-polarised): 28 to 55 s each on 16 vCPUs (AMD EPYC), summing to 2.1 min."]}}